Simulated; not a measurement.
{"formula": "Li5Fe2(CO3)2(PO4)2", "space_group": "P1", "property": "magnetic ordering temperature, exchange couplings and magnons", "method": {"name": "r²SCAN+U (U = 2.5 eV on Fe) fit to collinear orders' energies, with a classical Monte Carlo", "program": "The DFT code and UppASD 6.0.2", "known_error": "On oxides and fluorides with a U it was mostly too low, and came within a quarter of the measured ordering temperature for 7 of 9 in our first test but only 1 of 11 in a second, where it gave 0.1 to 2 times the measured one, and it was far too high for a ferromagnetic iodide."}, "notes": ["The couplings are from the energies of collinear orders, with the relaxed crystal held. 19 runs were made, in cells of up to 50 atoms. The k-meshes have 36 to 72 points.", "The Curie–Weiss temperature is much rougher than an ordering temperature, and can have the wrong sign where couplings compete.", "A coupling's neighbours are the number of such pairs that an atom of its first site has, on average.", "With a U the couplings and magnons may still be too strong. Classical spins order too low, which can hide that in the temperature.", "An element's sites are numbered as they come in the structure.", "The remaining notes are on the crystal's structure and ground state.", "In our tests on oxides, the gap in r²SCAN with a U missed measured ones by 0.5 eV on average, and was about as often too wide as too narrow.", "r²SCAN+U can choose the wrong magnetic order, or give one to a crystal that really has none."], "caution": "Some of these results are doubtful; see the notes after them.", "values": {"neel_temperature_K": 8.6, "mean_field_temperature_K": 33, "curie_weiss_temperature_K": -25, "model_keeps_the_order": true, "magnon_bandwidth_meV": null, "mean_spins_with_what_they_induce_μB": {"Fe1": 5.0, "Fe2": 4.0}, "chief_couplings": [{"pair": "Fe1–Fe2", "distance_Å": 4.52, "neighbours": 1, "spins": "parallel", "J_meV": 0.06}, {"pair": "Fe1–Fe2", "distance_Å": 4.71, "neighbours": 1, "spins": "opposed", "J_meV": -0.06}, {"pair": "Fe1–Fe2", "distance_Å": 5.34, "neighbours": 1, "spins": "opposed", "J_meV": -3.69}, {"pair": "Fe1–Fe1", "distance_Å": 5.01, "neighbours": 2, "spins": "parallel", "J_meV": 0.77}, {"pair": "Fe1–Fe1", "distance_Å": 6.31, "neighbours": 2, "spins": "opposed", "J_meV": -2.72}, {"pair": "Fe2–Fe2", "distance_Å": 5.01, "neighbours": 2, "spins": "parallel", "J_meV": -0.53}]}, "structure": {"cell": {"a": 5.007, "b": 6.312, "c": 8.422, "alpha": 94.47, "beta": 94.69, "gamma": 94.29}, "sites": [["Li", "1a", 0, 0, 0], ["Li", "1a", 0.05, 0.6891, 0.6537], ["Li", "1a", 0.542, 0.8925, 0.4985], ["Li", "1a", 0.596, 0.4028, 0.5377], ["Li", "1a", 0.8945, 0.4636, 0.9907], ["Fe", "1a", 0.073, 0.188, 0.4057], ["Fe", "1a", 0.453, 0.7001, 0.093], ["C", "1a", 0.0123, 0.2034, 0.6987], ["C", "1a", 0.5746, 0.7105, 0.7969], ["P", "1a", 0.5425, 0.203, 0.1724], ["P", "1a", 0.9732, 0.6845, 0.336], ["O", "1a", -0.0046, 0.4995, 0.4477], ["O", "1a", 0.079, 0.6245, 0.1764], ["O", "1a", 0.1477, 0.8768, 0.4311], ["O", "1a", 0.243, 0.2368, 0.6436], ["O", "1a", 0.3272, 0.6995, 0.8227], ["O", "1a", 0.3709, 0.0109, 0.0889], ["O", "1a", 0.434, 0.2586, 0.3376], ["O", "1a", 0.5436, 0.3909, 0.0702], ["O", "1a", 0.6506, 0.6876, 0.6542], ["O", "1a", 0.6815, 0.7411, 0.32], ["O", "1a", 0.7562, 0.7401, 0.917], ["O", "1a", 0.8126, 0.1525, 0.5855], ["O", "1a", 0.8403, 0.1464, 0.2037], ["O", "1a", 0.9714, 0.2196, 0.8437]], "relaxed_in": "r²SCAN+U (U = 2.5 eV on Fe)", "starting_structure": "a calculated one from the Alexandria database"}, "ground_state": {"method": "r²SCAN+U", "program": "dft", "energy_above_hull_meV_per_atom": 39, "magnetic_order": "antiferromagnetic"}, "notes_on_the_results": {"notes": ["They are fitted to E = −Σ J e·e over pairs of unit vectors, so a positive J favours parallel spins. There are 8 couplings, out to 6.5 Å, which take in those of longer bonds. Of the couplings, 2 are too small to tell from none, and taken as none. The fit has no separate term for one bond within that reach, at 6.31 Å, so its coupling is either missing or taken in by others. The fit misses the energies by 0.02 meV per spin, where those energies span 6.7 meV per spin.", "All of one atom's couplings add up to: Fe1 +10.8, Fe2 +2.75 meV. In such a sum each counts as positive where it favours this order. In the model, parallel spins lie 6.5 meV per spin above this order, with the structure held.", "This order isn't quite stable in the model, but cooling it in UppASD finds nothing that is lower by a thousandth of its energy.", "In one direction its order has next to no stiffness, since its layers or chains are hardly coupled or since couplings cancel, and a lone layer or chain of such spins never quite orders. So the Monte Carlo's figure is only an estimate: the temperature at which the order spreads across the finite sample that was simulated, or across one of its layers. Whether and where the real crystal orders would depend on its anisotropy and on quantum fluctuations, which are left out.", "Since this order isn't stable in the model, it has no magnons.", "With the same couplings, quantum spins that all had one S would have mean-field and Curie–Weiss temperatures (S + 1)/S times as large as these classical ones. But the model's moments differ in size, and if the real spins do too, no such factor holds."]}, "run_times": {"this_property": ["r²SCAN+U single point, 19 runs (spin-polarised): from 54 s (25 atoms, 72 k-points) to 2.7 min (50 atoms, 48 k-points) on 16 vCPUs (Intel Xeon), summing to 28 min.", "UppASD, classical Heisenberg Monte Carlo temperature scan with the model's ground state (4 spins and 12 couplings per cell, supercells of some thousands of spins): 65 s on 16 vCPUs (AMD EPYC).", "Together these used 7.9 vCPU-hours."]}}